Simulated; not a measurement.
{"material": "amorphous HfTiO₄ on GaP", "family": "amorphous insulators on silicon, germanium and other cubic channels", "design": {"channel": "GaP", "host": "Ti", "guest": "Hf", "share": 0.5, "nitrogen": 0}, "what": "one periodic stack of amorphous HfTiO₄ and GaP(001), with two interfaces", "formula": "Ga48Hf20Ti20O92P40", "method": "A stack is periodic, with two abrupt interfaces on GaP(001), and has no native oxide, interlayer, hydrogen or fixed charge. Both of the channel's faces end in Ga. The insulator has just enough extra anions to take the electrons of the faces' cut bonds. The insulator was melted and quenched between the faces by the learned potential PET-MAD, with every mass set to 25 u, under restraints that keep the channel whole, its back bonds free of anions, the anions apart and the film unpolarised. Then r²SCAN relaxed it for up to about eight steps at one k-point, with the channel's inner planes held, and lined up the two sides by the potentials at their atoms. The insulator's edges are medians over 6 cells of the glass alone, which PET-MAD quenched and r²SCAN relaxed. They are from PBE0 with 1/ε∞ of exact exchange, in one snapshot of PET-MAD's zero-point and 300 K vibrations. The channel's edges are HSE06's at r²SCAN's lattice, with the valence edge raised as spin–orbit coupling raises r²SCAN's. The code is our DFT code, but for the channel's lattice and spin–orbit shift and the glass's ε∞, which are VASP's.", "check_against_measurements": {"summary": "This method failed its check, against internal photoemission from one group on 12 channels and photoemission from seven groups on silicon. Between channels, a change in the insulator's conduction edge over the channel's valence edge was 0.68 eV off (root mean square), where 0.5 was allowed and predicting no change gives 0.70. A change of insulator was 0.69 eV off for electrons, against 0.64, and 0.87 for holes, against 0.92. Without silica, both were about twice as far off as predicting no change. Against internal photoemission, the conduction edges of insulators other than silica lay 0.5 eV too low on silicon, on average, and 0.5 eV too high on germanium. Barriers for holes were 0.7 eV too high on average, and Al₂O₃'s and HfO₂'s on silicon 0.9 to 2.3 eV too high. Nine of the alloy channels weren't compared, SiGe among them. The channel's gap, which the barrier for electrons subtracts, is unchecked, as are the density, the permittivity and the bonds.", "properties": {}}, "caveats": ["The potential feels no long-range field, and it sets where the ions near the interface end up, and so the interface's dipole. Melting eight pairs again in r²SCAN moved their mean barriers by up to 0.7 eV, and the standard errors leave that out.", "A stack has a gap if r²SCAN gives it over 0.3 eV at its one k-point. The others are averaged in, and the mean is unsound if they are the majority.", "By our own rule, a cell is partly crystallised if its cations' strongest Bragg peak is over half a perfect crystal's. Glassy ones have 0.15 to 0.4 of it, and some lie between.", "The hybrid's gaps of these glasses can miss those of real films by about 2 eV either way. Silica's is 9.9 eV against a measured 8.9 (Afanas'ev and Stesmans, 2000)."], "this_stack": {"electron_barrier_ev": 0.649, "hole_barrier_ev": 2.245, "r2scan_gap_at_one_k_point_ev": 1.79}, "mean_of_all_stacks": {"electron_barrier_ev": 0.524, "hole_barrier_ev": 2.368, "percent_with_a_gap": 100.0}, "partly_crystallised": false, "strongest_bragg_peak_of_the_cations": 0.231, "mean_atom_of_the_channel_faces": {"bonds_to_insulator_anions": 2.0, "bonds_to_insulator_cations": 0.188, "bonds_along_the_face": 0.0, "share_with_under_four_bonds": 0.0}, "largest_force_left_ev_angstrom": 0.066, "quench_ps": 13.8, "structure_from_learned_potential": {"lattice_angstrom": [[10.9, 0.0, 0.0], [0.0, 10.9, 0.0], [0.0, 0.0, 31.104]], "sites_fractional": [["Ga", 0.9725, 0.9791, 0.4412], ["Ga", 0.2675, 0.2608, 0.4342], ["Ga", 0.011, 0.5153, 0.4349], ["Ga", 0.233, 0.7293, 0.446], ["Ga", 0.5054, 0.0045, 0.4309], ["Ga", 0.7272, 0.2397, 0.4385], ["Ga", 0.4741, 0.4966, 0.4475], ["Ga", 0.7673, 0.7669, 0.4423], ["P", 0.1291, 0.3772, 0.394], ["P", 0.3763, 0.1275, 0.3904], ["P", 0.1249, 0.8745, 0.4003], ["P", 0.3703, 0.6267, 0.3985], ["P", 0.6193, 0.3872, 0.3993], ["P", 0.872, 0.1265, 0.3974], ["P", 0.6322, 0.8709, 0.3943], ["P", 0.8759, 0.6341, 0.3947], ["Ga", 0.9998, 0.2499, 0.3519], ["Ga", 0.2464, 0.9973, 0.3516], ["Ga", 0.0032, 0.7543, 0.3515], ["Ga", 0.2532, 0.5024, 0.3507], ["Ga", 0.5046, 0.2581, 0.3508], ["Ga", 0.7518, 0.0008, 0.3507], ["Ga", 0.4996, 0.7484, 0.3524], ["Ga", 0.7504, 0.5032, 0.3528], ["P", 0.125, 0.125, 0.3066], ["P", 0.375, 0.375, 0.3066], ["P", 0.125, 0.625, 0.3066], ["P", 0.375, 0.875, 0.3066], ["P", 0.625, 0.125, 0.3066], ["P", 0.875, 0.375, 0.3066], ["P", 0.625, 0.625, 0.3066], ["P", 0.875, 0.875, 0.3066], ["Ga", 0.0, 0.0, 0.2628], ["Ga", 0.25, 0.25, 0.2628], ["Ga", 0.0, 0.5, 0.2628], ["Ga", 0.25, 0.75, 0.2628], ["Ga", 0.5, 0.0, 0.2628], ["Ga", 0.75, 0.25, 0.2628], ["Ga", 0.5, 0.5, 0.2628], ["Ga", 0.75, 0.75, 0.2628], ["P", 0.125, 0.375, 0.219], ["P", 0.375, 0.125, 0.219], ["P", 0.125, 0.875, 0.219], ["P", 0.375, 0.625, 0.219], ["P", 0.625, 0.375, 0.219], ["P", 0.875, 0.125, 0.219], ["P", 0.625, 0.875, 0.219], ["P", 0.875, 0.625, 0.219], ["Ga", 0.0, 0.25, 0.1752], ["Ga", 0.25, 0.0, 0.1752], ["Ga", 0.0, 0.75, 0.1752], ["Ga", 0.25, 0.5, 0.1752], ["Ga", 0.5, 0.25, 0.1752], ["Ga", 0.75, 0.0, 0.1752], ["Ga", 0.5, 0.75, 0.1752], ["Ga", 0.75, 0.5, 0.1752], ["P", 0.125, 0.125, 0.1314], ["P", 0.375, 0.375, 0.1314], ["P", 0.125, 0.625, 0.1314], ["P", 0.375, 0.875, 0.1314], ["P", 0.625, 0.125, 0.1314], ["P", 0.875, 0.375, 0.1314], ["P", 0.625, 0.625, 0.1314], ["P", 0.875, 0.875, 0.1314], ["Ga", 0.9991, 0.9996, 0.0895], ["Ga", 0.2499, 0.2493, 0.0863], ["Ga", 0.0018, 0.4947, 0.0878], ["Ga", 0.2572, 0.7473, 0.0884], ["Ga", 0.503, 0.9944, 0.0872], ["Ga", 0.752, 0.2494, 0.0859], ["Ga", 0.5049, 0.4955, 0.087], ["Ga", 0.7493, 0.7522, 0.0885], ["P", 0.1183, 0.3675, 0.0418], ["P", 0.378, 0.1185, 0.0438], ["P", 0.1255, 0.8735, 0.0461], ["P", 0.3817, 0.6238, 0.045], ["P", 0.6288, 0.3745, 0.0402], ["P", 0.883, 0.12, 0.044], ["P", 0.6227, 0.8639, 0.0412], ["P", 0.8752, 0.6257, 0.0476], ["Ga", 0.0178, 0.2217, 0.9939], ["Ga", 0.2338, 0.0035, 0.0029], ["Ga", 0.0179, 0.7323, 0.0067], ["Ga", 0.2426, 0.5084, 0.0056], ["Ga", 0.5044, 0.237, 0.9982], ["Ga", 0.7375, 0.0087, 0.0043], ["Ga", 0.5259, 0.7079, 0.996], ["Ga", 0.7602, 0.5093, 0.9986], ["O", 0.1252, 0.6161, 0.9819], ["O", 0.4421, 0.7319, 0.782], ["O", 0.8675, 0.1875, 0.6557], ["O", 0.4616, 0.2861, 0.852], ["O", 0.763, 0.031, 0.7544], ["O", 0.8642, 0.8789, 0.4716], ["O", 0.0008, 0.6222, 0.8653], ["Hf", 0.2226, 0.6511, 0.6474], ["Ti", 0.6515, 0.531, 0.9085], ["O", 0.0335, 0.2662, 0.5438], ["Ti", 0.435, 0.3866, 0.8018], ["O", 0.102, 0.2474, 0.7169], ["Hf", 0.3976, 0.617, 0.5554], ["O", 0.1685, 0.4928, 0.9023], ["O", 0.2595, 0.8912, 0.744], ["O", 0.6434, 0.0878, 0.6074], ["Hf", 0.1452, 0.0438, 0.7343], ["O", 0.3034, 0.4387, 0.5511], ["O", 0.2733, 0.9563, 0.9471], ["Ti", 0.2806, 0.7351, 0.752], ["Ti", 0.362, 0.3002, 0.523], ["Hf", 0.8597, 0.8767, 0.7608], ["Ti", 0.1069, 0.6579, 0.5316], ["Ti", 0.8073, 0.4754, 0.6083], ["O", 0.2952, 0.0626, 0.6907], ["O", 0.0499, 0.0086, 0.6783], ["O", 0.4003, 0.5927, 0.6241], ["O", 0.2358, 0.2017, 0.4894], ["O", 0.2682, 0.7441, 0.5056], ["O", 0.7057, 0.8012, 0.8026], ["O", 0.8829, 0.9343, 0.6143], ["O", 0.3854, 0.2838, 0.6584], ["O", 0.5188, 0.9432, 0.7294], ["O", 0.9593, 0.4152, 0.6213], ["Hf", 0.6007, 0.0949, 0.7451], ["Ti", 0.3702, 0.8995, 0.5183], ["Hf", 0.8271, 0.682, 0.8426], ["Ti", 0.8384, 0.8402, 0.9186], ["Hf", 0.7039, 0.2338, 0.635], ["O", 0.3939, 0.0412, 0.8867], ["O", 0.5031, 0.8389, 0.8578], ["O", 0.0421, 0.6827, 0.6387], ["O", 0.0175, 0.9546, 0.767], ["O", 0.4958, 0.5145, 0.8969], ["O", 0.1062, 0.623, 0.4679], ["Hf", 0.4032, 0.897, 0.6777], ["Ti", 0.0481, 0.3625, 0.6711], ["O", 0.6612, 0.1302, 0.881], ["Hf", 0.2993, 0.1463, 0.6331], ["O", 0.6431, 0.6629, 0.7095], ["O", 0.4595, 0.7781, 0.9497], ["O", 0.0829, 0.435, 0.791], ["O", 0.1678, 0.647, 0.7152], ["Ti", 0.5466, 0.855, 0.8043], ["Ti", 0.1886, 0.5936, 0.8508], ["Hf", 0.8866, 0.3671, 0.5241], ["O", 0.9807, 0.4672, 0.7088], ["O", 0.9641, 0.7574, 0.9496], ["O", 0.5416, 0.036, 0.8072], ["O", 0.1763, 0.4462, 0.6462], ["O", 0.8723, 0.8083, 0.704], ["O", 0.022, 0.0349, 0.4952], ["O", 0.5516, 0.8087, 0.6425], ["O", 0.7915, 0.9793, 0.9488], ["Ti", 0.2902, 0.1364, 0.9282], ["O", 0.4202, 0.0072, 0.623], ["Ti", 0.5141, 0.126, 0.8569], ["O", 0.6089, 0.1153, 0.4601], ["O", 0.7452, 0.2708, 0.4964], ["O", 0.4218, 0.2323, 0.9449], ["Ti", 0.1716, 0.3092, 0.7657], ["O", 0.3976, 0.9099, 0.4616], ["Hf", 0.9019, 0.9355, 0.5432], ["O", 0.881, 0.4983, 0.9563], ["Ti", 0.4629, 0.3262, 0.7075], ["Ti", 0.1334, 0.1131, 0.5302], ["Hf", 0.3447, 0.401, 0.9036], ["O", 0.5375, 0.5007, 0.7861], ["O", 0.5076, 0.2554, 0.7648], ["O", 0.5107, 0.256, 0.5388], ["O", 0.7359, 0.5307, 0.8567], ["O", 0.6359, 0.597, 0.9721], ["O", 0.199, 0.1591, 0.7845], ["Ti", 0.6321, 0.1374, 0.52], ["Ti", 0.9816, 0.0782, 0.6339], ["O", 0.77, 0.0594, 0.5358], ["O", 0.4738, 0.5621, 0.5006], ["O", 0.3247, 0.3784, 0.7512], ["O", 0.681, 0.3714, 0.9296], ["O", 0.2311, 0.2455, 0.8944], ["O", 0.2594, 0.8239, 0.6509], ["Hf", 0.8941, 0.7712, 0.6441], ["O", 0.3127, 0.4731, 0.8375], ["O", 0.3828, 0.3577, 0.4638], ["O", 0.6445, 0.1441, 0.982], ["O", 0.4481, 0.7997, 0.5595], ["O", 0.2147, 0.6471, 0.5784], ["O", 0.2496, 0.9924, 0.5389], ["O", 0.3954, 0.6998, 0.7055], ["O", 0.0362, 0.0431, 0.5754], ["O", 0.1615, 0.1412, 0.9758], ["Hf", 0.0176, 0.5772, 0.9286], ["O", 0.7413, 0.7108, 0.9055], ["O", 0.0506, 0.4986, 0.5425], ["O", 0.9907, 0.7671, 0.5439], ["O", 0.5836, 0.6037, 0.5769], ["O", 0.6759, 0.4312, 0.6427], ["O", 0.9153, 0.2317, 0.9484], ["O", 0.2567, 0.7199, 0.8788], ["Hf", 0.0382, 0.5807, 0.7557], ["O", 0.7704, 0.6427, 0.6273], ["Ti", 0.5214, 0.6165, 0.74], ["Hf", 0.7451, 0.2056, 0.9317], ["Hf", 0.5747, 0.6116, 0.6464], ["O", 0.3349, 0.4439, 0.9642], ["O", 0.8858, 0.856, 0.8652], ["Hf", 0.1418, 0.3784, 0.5822], ["O", 0.8155, 0.5323, 0.5498], ["O", 0.7761, 0.3183, 0.5811], ["O", 0.1769, 0.6673, 0.7954], ["O", 0.5013, 0.4833, 0.6982], ["O", 0.6966, 0.6805, 0.4863], ["O", 0.262, 0.222, 0.5704], ["O", 0.6004, 0.2147, 0.6924], ["O", 0.9179, 0.4102, 0.4652], ["Hf", 0.3707, 0.8471, 0.9039], ["Hf", 0.5747, 0.9242, 0.5901], ["O", 0.1126, 0.215, 0.6323], ["Ti", 0.7071, 0.6658, 0.5424], ["O", 0.7293, 0.8254, 0.5616], ["O", 0.9096, 0.6878, 0.7826], ["O", 0.5178, 0.0058, 0.5325]]}, "structure_after_r2scan": {"lattice_angstrom": [[10.9, 0.0, 0.0], [0.0, 10.9, 0.0], [0.0, 0.0, 31.104]], "sites_fractional": [["Ga", 0.9685, 0.9766, 0.437], ["Ga", 0.2684, 0.268, 0.4326], ["Ga", 0.002, 0.5113, 0.4333], ["Ga", 0.2284, 0.7276, 0.4436], ["Ga", 0.4979, 0.0012, 0.4312], ["Ga", 0.7167, 0.231, 0.4381], ["Ga", 0.4823, 0.5019, 0.449], ["Ga", 0.7675, 0.7636, 0.4366], ["P", 0.1258, 0.3777, 0.3931], ["P", 0.374, 0.1287, 0.3902], ["P", 0.1234, 0.8734, 0.3983], ["P", 0.3714, 0.6253, 0.3988], ["P", 0.6179, 0.3858, 0.3993], ["P", 0.8668, 0.1263, 0.3962], ["P", 0.6282, 0.8733, 0.393], ["P", 0.8763, 0.632, 0.3909], ["Ga", 0.998, 0.2486, 0.3514], ["Ga", 0.2461, 0.9977, 0.351], ["Ga", 0.0039, 0.7537, 0.3499], ["Ga", 0.2531, 0.5021, 0.3507], ["Ga", 0.5036, 0.2575, 0.3507], ["Ga", 0.7498, 0.0003, 0.3498], ["Ga", 0.4981, 0.7477, 0.352], ["Ga", 0.7482, 0.5, 0.3519], ["P", 0.125, 0.125, 0.3066], ["P", 0.375, 0.375, 0.3066], ["P", 0.125, 0.625, 0.3066], ["P", 0.375, 0.875, 0.3066], ["P", 0.625, 0.125, 0.3066], ["P", 0.875, 0.375, 0.3066], ["P", 0.625, 0.625, 0.3066], ["P", 0.875, 0.875, 0.3066], ["Ga", 0.0, 0.0, 0.2628], ["Ga", 0.25, 0.25, 0.2628], ["Ga", 0.0, 0.5, 0.2628], ["Ga", 0.25, 0.75, 0.2628], ["Ga", 0.5, 0.0, 0.2628], ["Ga", 0.75, 0.25, 0.2628], ["Ga", 0.5, 0.5, 0.2628], ["Ga", 0.75, 0.75, 0.2628], ["P", 0.125, 0.375, 0.219], ["P", 0.375, 0.125, 0.219], ["P", 0.125, 0.875, 0.219], ["P", 0.375, 0.625, 0.219], ["P", 0.625, 0.375, 0.219], ["P", 0.875, 0.125, 0.219], ["P", 0.625, 0.875, 0.219], ["P", 0.875, 0.625, 0.219], ["Ga", 0.0, 0.25, 0.1752], ["Ga", 0.25, 0.0, 0.1752], ["Ga", 0.0, 0.75, 0.1752], ["Ga", 0.25, 0.5, 0.1752], ["Ga", 0.5, 0.25, 0.1752], ["Ga", 0.75, 0.0, 0.1752], ["Ga", 0.5, 0.75, 0.1752], ["Ga", 0.75, 0.5, 0.1752], ["P", 0.125, 0.125, 0.1314], ["P", 0.375, 0.375, 0.1314], ["P", 0.125, 0.625, 0.1314], ["P", 0.375, 0.875, 0.1314], ["P", 0.625, 0.125, 0.1314], ["P", 0.875, 0.375, 0.1314], ["P", 0.625, 0.625, 0.1314], ["P", 0.875, 0.875, 0.1314], ["Ga", 0.9984, 0.0, 0.0891], ["Ga", 0.2491, 0.2499, 0.0861], ["Ga", 0.0015, 0.4953, 0.0875], ["Ga", 0.2563, 0.748, 0.0883], ["Ga", 0.5025, 0.995, 0.0867], ["Ga", 0.7513, 0.2494, 0.0858], ["Ga", 0.5043, 0.4961, 0.0869], ["Ga", 0.749, 0.7525, 0.0881], ["P", 0.1176, 0.3683, 0.0408], ["P", 0.3782, 0.121, 0.0431], ["P", 0.1255, 0.8749, 0.0456], ["P", 0.3815, 0.625, 0.0446], ["P", 0.6288, 0.3752, 0.0394], ["P", 0.8817, 0.1205, 0.0431], ["P", 0.6227, 0.8641, 0.04], ["P", 0.8748, 0.6263, 0.0466], ["Ga", 0.015, 0.2231, 0.9925], ["Ga", 0.2331, 0.0077, 0.0026], ["Ga", 0.0174, 0.7341, 0.0058], ["Ga", 0.2424, 0.5102, 0.0048], ["Ga", 0.5046, 0.2396, 0.9968], ["Ga", 0.7362, 0.0103, 0.0026], ["Ga", 0.5261, 0.7073, 0.9951], ["Ga", 0.7596, 0.5098, 0.9976], ["O", 0.1227, 0.616, 0.9811], ["O", 0.4345, 0.7389, 0.7813], ["O", 0.844, 0.179, 0.6488], ["O", 0.4531, 0.2826, 0.848], ["O", 0.7473, 0.0249, 0.7523], ["O", 0.8646, 0.8715, 0.4672], ["O", 0.0009, 0.6243, 0.8639], ["Hf", 0.1971, 0.6491, 0.645], ["Ti", 0.6521, 0.5268, 0.9078], ["O", 0.0188, 0.2642, 0.5401], ["Ti", 0.4187, 0.3841, 0.7995], ["O", 0.0821, 0.2414, 0.7116], ["Hf", 0.3829, 0.6115, 0.5581], ["O", 0.1688, 0.499, 0.9015], ["O", 0.2446, 0.8886, 0.7391], ["O", 0.6247, 0.0921, 0.5936], ["Hf", 0.1255, 0.038, 0.7286], ["O", 0.2902, 0.4404, 0.5471], ["O", 0.2701, 0.9591, 0.9468], ["Ti", 0.2715, 0.7349, 0.7496], ["Ti", 0.3512, 0.2986, 0.521], ["Hf", 0.8431, 0.8703, 0.7575], ["Ti", 0.0963, 0.6523, 0.5276], ["Ti", 0.7795, 0.4766, 0.6044], ["O", 0.2709, 0.0566, 0.6846], ["O", 0.027, 0.0021, 0.6724], ["O", 0.3778, 0.5926, 0.6246], ["O", 0.2286, 0.2051, 0.4865], ["O", 0.2605, 0.7354, 0.5036], ["O", 0.7003, 0.7961, 0.8024], ["O", 0.8596, 0.9281, 0.6059], ["O", 0.3685, 0.2797, 0.656], ["O", 0.5019, 0.9531, 0.7211], ["O", 0.9345, 0.4155, 0.6171], ["Hf", 0.5877, 0.0937, 0.7415], ["Ti", 0.3581, 0.8941, 0.5151], ["Hf", 0.8254, 0.6831, 0.8417], ["Ti", 0.8388, 0.8432, 0.9168], ["Hf", 0.6818, 0.2304, 0.6289], ["O", 0.3895, 0.0424, 0.8856], ["O", 0.5053, 0.8392, 0.8603], ["O", 0.0192, 0.6847, 0.6369], ["O", 0.0027, 0.9445, 0.7614], ["O", 0.4967, 0.5115, 0.8946], ["O", 0.0986, 0.6211, 0.4646], ["Hf", 0.3877, 0.8954, 0.6728], ["Ti", 0.0255, 0.3603, 0.6659], ["O", 0.6557, 0.1307, 0.8778], ["Hf", 0.2844, 0.1435, 0.629], ["O", 0.6334, 0.6602, 0.7096], ["O", 0.4548, 0.7777, 0.9494], ["O", 0.0687, 0.4252, 0.7869], ["O", 0.1592, 0.6435, 0.713], ["Ti", 0.5418, 0.8523, 0.8067], ["Ti", 0.1849, 0.5992, 0.8505], ["Hf", 0.8713, 0.3689, 0.5216], ["O", 0.9722, 0.4666, 0.7054], ["O", 0.9652, 0.7609, 0.948], ["O", 0.5294, 0.0305, 0.8041], ["O", 0.1552, 0.443, 0.6413], ["O", 0.8437, 0.8127, 0.6995], ["O", 0.0147, 0.035, 0.491], ["O", 0.5373, 0.8053, 0.6389], ["O", 0.7879, 0.9835, 0.946], ["Ti", 0.2879, 0.1398, 0.9277], ["O", 0.4083, 0.0074, 0.619], ["Ti", 0.5084, 0.1241, 0.8542], ["O", 0.5957, 0.1143, 0.4604], ["O", 0.7352, 0.2629, 0.4958], ["O", 0.4205, 0.2356, 0.9433], ["Ti", 0.1543, 0.3007, 0.7602], ["O", 0.3863, 0.8992, 0.4578], ["Hf", 0.8979, 0.9284, 0.5366], ["O", 0.8774, 0.5005, 0.954], ["Ti", 0.4504, 0.3238, 0.7048], ["Ti", 0.1222, 0.1146, 0.5268], ["Hf", 0.3424, 0.4036, 0.9027], ["O", 0.5227, 0.4984, 0.7848], ["O", 0.4951, 0.2537, 0.7608], ["O", 0.4976, 0.2542, 0.5374], ["O", 0.7364, 0.5313, 0.8559], ["O", 0.6343, 0.5954, 0.9704], ["O", 0.1793, 0.15, 0.779], ["Ti", 0.6236, 0.1317, 0.5218], ["Ti", 0.9637, 0.0745, 0.6279], ["O", 0.7584, 0.0397, 0.5285], ["O", 0.4958, 0.5707, 0.5039], ["O", 0.3089, 0.3714, 0.7485], ["O", 0.6798, 0.3673, 0.9279], ["O", 0.2295, 0.2483, 0.8933], ["O", 0.2432, 0.8185, 0.6474], ["Hf", 0.8697, 0.7714, 0.6404], ["O", 0.3052, 0.4737, 0.8358], ["O", 0.3791, 0.369, 0.4638], ["O", 0.6423, 0.1448, 0.9802], ["O", 0.4299, 0.7949, 0.5585], ["O", 0.1966, 0.6406, 0.5765], ["O", 0.2397, 0.9928, 0.5334], ["O", 0.3892, 0.7008, 0.7047], ["O", 0.0267, 0.0363, 0.5708], ["O", 0.1607, 0.145, 0.9748], ["Hf", 0.0156, 0.5805, 0.928], ["O", 0.7431, 0.7126, 0.9047], ["O", 0.0325, 0.4955, 0.5386], ["O", 0.982, 0.7613, 0.5395], ["O", 0.563, 0.5865, 0.5796], ["O", 0.6549, 0.4226, 0.64], ["O", 0.9126, 0.2292, 0.9467], ["O", 0.2546, 0.7277, 0.8765], ["Hf", 0.0305, 0.5752, 0.7539], ["O", 0.7508, 0.6364, 0.629], ["Ti", 0.5111, 0.6171, 0.7398], ["Hf", 0.7435, 0.2001, 0.9296], ["Hf", 0.5559, 0.6093, 0.646], ["O", 0.3341, 0.4482, 0.9627], ["O", 0.8863, 0.8567, 0.8633], ["Hf", 0.1258, 0.3782, 0.5781], ["O", 0.7856, 0.5311, 0.5451], ["O", 0.7551, 0.3166, 0.5768], ["O", 0.1705, 0.6604, 0.7929], ["O", 0.4873, 0.4825, 0.6972], ["O", 0.6928, 0.6609, 0.4737], ["O", 0.2466, 0.223, 0.5673], ["O", 0.5856, 0.2105, 0.6877], ["O", 0.9021, 0.4095, 0.4625], ["Hf", 0.3667, 0.851, 0.9046], ["Hf", 0.5637, 0.9132, 0.5845], ["O", 0.092, 0.2126, 0.6276], ["Ti", 0.6596, 0.6443, 0.5296], ["O", 0.6923, 0.7987, 0.5527], ["O", 0.9022, 0.6838, 0.78], ["O", 0.5038, 0.9958, 0.5276]]}, "definitions": "The barrier for holes is the channel's valence edge less the insulator's, and that for electrons is the insulator's conduction edge less the channel's. By our own rule, the glass's valence edge passes over one filled level for every 20 anions, which in oxides usually puts it 0.2 to 0.7 eV under the highest, and with nitrogen can put it further. Its conduction edge passes over up to as many empty levels that are spread over fewer than ten atoms.", "run_times": ["r²SCAN and HSE06 on the channel's crystal in our DFT code (8 atoms): 15 s on 16 vCPUs (AMD EPYC).", "melt, quench and vibrations of the glass with PET-MAD, 6 runs (102 atoms): 2,140 to 2,190 s each on 4 vCPUs (AMD EPYC).", "r²SCAN relaxation of the glass in our DFT code, 6 runs (102 atoms): 198 to 529 s each on 16 vCPUs (AMD EPYC, Intel Xeon).", "levels of the glass in our DFT code, once with HSE06 and twice with dielectric-dependent PBE0, 6 runs (102 atoms): 435 to 1,007 s each on 16 vCPUs (AMD EPYC, Intel Xeon).", "melt and quench of the insulator on the channel with PET-MAD, 10 runs (220 atoms): 542 to 1,390 s each on 16 vCPUs (AMD EPYC, Intel Xeon).", "r²SCAN relaxation of the stack in our DFT code, 10 runs (220 atoms): 219 to 603 s each on 16 vCPUs (AMD EPYC, Intel Xeon)."]}